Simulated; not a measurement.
{"formula": "Co2Rh5Pt5", "space_group": "C2/m", "property": "magnetic ground state among collinear orders", "method": {"name": "r²SCAN", "program": "dft", "known_error": "On metals of V to Ni other than oxides and halides in our tests, it told rightly whether a magnet has a net moment or is an antiferromagnet in 82 of 96, made strong magnets' net moments 14% too large on average, and gave moments to 13 of 22 that have no magnetic order. Its competing phases and elements may have used any of our builds. Put on one zero, their energies agreed within 0.13 meV per atom in nine of ten, but about one magnetic run in fifty ended in another state."}, "notes": ["The moments are spins alone, and a site's is that within a sphere whose radius is about 0.4 of its atom's shortest bond.", "A label such as Rh1 counts that element's sites, in the structure's order.", "The values with spin–orbit coupling rest on a further run, with no atom moved and the spins started along c. All the others leave it out.", "Moments that are too large can reverse the polarisation's sign, as they do in iron.", "r²SCAN puts the magnetic metals Cr, Fe and Co too low in energy beside many of their compounds, so one that has been made can seem unstable, most of all where that element is among its competing phases.", "In our tests r²SCAN made most magnetic metals' net moments too large, a few by over half. A weak moment can be several times too large, and even a large one may not be real."], "caution": "Some of these results are doubtful; see the notes after them.", "values": {"magnetic_order": "ferromagnetic", "kind_of_order_is_decided_in_this_method": true, "net_moment_μB_per_formula_unit": 9.07, "magnetisation_T": 0.62, "site_moments_μB": {"Co": 2.32, "Rh1": 0.69, "Rh2": 0.67, "Rh3": 0.68, "Pt1": 0.27, "Pt2": 0.26, "Pt3": 0.32}, "spin_polarisation_at_fermi_level_percent": -4, "with_spin_orbit": {"sizes_of_spin_moments_μB": {"Co": 2.29, "Rh": 0.62, "Pt": 0.26}, "net_spin_moment_μB_per_formula_unit": 8.6}, "without_it_on_the_same_k_points": {"sizes_of_spin_moments_μB": {"Co": 2.31, "Rh": 0.63, "Pt": 0.27}, "net_spin_moment_μB_per_formula_unit": 8.76}, "list_of_orders": [{"order": "parallel spins", "energy_meV_per_magnetic_atom": 0}, {"order": "spins opposed in none of the Co–Co pairs at 3.84 Å, all at 3.87 Å, none at 4.70 Å and none at 5.42 Å", "energy_meV_per_magnetic_atom": 42}, {"order": "spins opposed in none of the Co–Co pairs at 3.84 Å, none at 3.87 Å, all at 4.70 Å and all at 5.42 Å", "energy_meV_per_magnetic_atom": 57}, {"order": "spins opposed in none of the Co–Co pairs at 3.84 Å, none at 3.87 Å, none at 4.70 Å and all at 5.42 Å", "energy_meV_per_magnetic_atom": 70}, {"order": "spins opposed in all of the Co–Co pairs at 3.84 Å, none at 3.87 Å, half at 4.70 Å and none at 5.42 Å", "energy_meV_per_magnetic_atom": 95}]}, "structure": {"cell": {"a": 11.429, "b": 3.841, "c": 8.592, "beta": 116.05}, "sites": [["Co", "4i", 0.0843, 0, 0.7507], ["Rh", "2a", 0, 0, 0], ["Rh", "4i", 0.1675, 0, 0.5029], ["Rh", "4i", 0.2565, 0, 0.255], ["Pt", "2d", 0, 0.5, 0.5], ["Pt", "4i", 0.3324, 0, -0.0015], ["Pt", "4i", 0.4194, 0, 0.7485]], "relaxed_in": "r²SCAN", "starting_structure": "a calculated one from the Alexandria database"}, "ground_state": {"method": "r²SCAN", "program": "dft", "energy_above_hull_meV_per_atom": 25}, "notes_on_the_results": {"notes": ["By their coarse meshes of k-points, the list's energies can be several meV off.", "The polarisation is averaged over about 0.1 eV, and is negative since it favours the minority spin.", "This is the lowest state found from 14 collinear starts. The list's distances and energies, per Co, are from rougher runs with fewer k-points, on the structure relaxed from parallel spins. With the two compared states relaxed and with the full k-points, the best other state lies 39 meV per Co higher. The list leaves out further states, from +70 up."]}}